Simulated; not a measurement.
{"formula": "Pb4FeSb6S14", "space_group": "P2_1/c", "property": "magnetic ground state among collinear orders", "method": {"name": "r²SCAN", "program": "dft", "known_error": "On insulators without a U in our tests, it told rightly whether a magnet has a net moment or is an antiferromagnet in 124 of 135, missed measured ordered moments by 0.4 μB on average, and gave an order to 9 of 22 that really have none. Its competing phases and elements may have used any of our builds. Put on one zero, their energies agreed within 0.13 meV per atom in nine of ten, but about one magnetic run in fifty ended in another state."}, "notes": ["The moments are spins alone, and a site's is that within a sphere whose radius is about 0.4 of its atom's shortest bond.", "A label such as S1 counts that element's sites, in the structure's order.", "The values with spin–orbit coupling rest on a further run, with no atom moved and the spins started along c. All the others leave it out.", "r²SCAN's large moments can open a gap in a chalcogenide or pnictide of Fe, Co or Ni that is really a metal, as FeSe is, though a real gap may also be over twice as wide."], "caution": "Some of these results are doubtful; see the notes after them.", "values": {"magnetic_order": "antiferromagnetic", "kind_of_order_is_decided_in_this_method": false, "net_moment_μB_per_formula_unit": 0.0, "site_moments_μB": {"Fe": [3.37, -3.37], "S1": [0.04, -0.04], "S7": [0.05, -0.05]}, "with_spin_orbit": {"sizes_of_spin_moments_μB": {"Fe": 3.36}}, "without_it_on_the_same_k_points": {"sizes_of_spin_moments_μB": {"Fe": 3.37}}, "list_of_orders": [{"order": "the ground state's order (spins opposed in none of the Fe–Fe pairs at 4.10 Å and all at 12.50 Å)", "energy_meV_per_magnetic_atom": -0.8}, {"order": "spins opposed in none of the Fe–Fe pairs at 4.10 Å and half at 12.50 Å", "energy_meV_per_magnetic_atom": -0.5}, {"order": "parallel spins", "energy_meV_per_magnetic_atom": 0}, {"order": "spins opposed in all of the Fe–Fe pairs at 4.10 Å and none at 12.50 Å", "energy_meV_per_magnetic_atom": 18.0}]}, "structure": {"cell": {"a": 4.095, "b": 19.409, "c": 15.75, "beta": 92.14}, "sites": [["Pb", "4e", 0.0403, 0.1387, 0.1792], ["Pb", "4e", 0.0717, 0.2438, 0.4207], ["Fe", "2a", 0, 0, 0], ["Sb", "4e", 0.3544, 0.6611, 0.8751], ["Sb", "4e", 0.3591, 0.5548, 0.1052], ["Sb", "4e", 0.3918, 0.0579, 0.8172], ["S", "4e", 0.0133, 0.6017, 0.5831], ["S", "4e", 0.0303, 0.0083, 0.2844], ["S", "4e", 0.0572, 0.1062, 0.4985], ["S", "4e", 0.1039, 0.2027, 0.7172], ["S", "4e", 0.4107, 0.7304, 0.4538], ["S", "4e", 0.4382, 0.6617, 0.1869], ["S", "4e", 0.4726, 0.5449, 0.4064]], "relaxed_in": "r²SCAN", "starting_structure": "a measured one from the Crystallography Open Database"}, "ground_state": {"method": "r²SCAN", "program": "dft", "energy_above_hull_meV_per_atom": 14}, "notes_on_the_results": {"notes": ["By their coarse meshes of k-points, the list's energies can be several meV off.", "The magnetic order is undecided, since the lowest states are too close to rank with confidence. One of them has a net moment of 4.0 μB per formula unit, and the values are for another. Spins are parallel out to 12.29 Å, and opposed in all of the Fe–Fe pairs at 12.50 Å and in all at 13.06 Å. The spins form alternating (010) layers, 9.7 Å apart.", "This is the lowest state found from seven collinear starts. The list's distances and energies, per Fe, are from rougher runs with fewer k-points, on the structure relaxed from parallel spins. With the full k-points, and relaxed only where that promised a gain, this state lies 0.6 meV per Fe below parallel spins. Relaxing this order promised next to no gain, so its structure is the one to which the parallel start relaxed. The list leaves out further states, from +18.0 up."]}}